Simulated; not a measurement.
{"series": "HI* + O* → OH* + I* on Ru(0001)", "what_changes": "the layer that covers the face", "about": "These values are gathered from the members' own records, and the series may have further members that aren't given here. A pair of members is compared in the methods that have both. The methods disagree on it if two put it in opposite orders, each by more than any stated margin, and it's otherwise too close to tell if one is within that margin. Signs are counted likewise. A percentage is null where the mean size is within the margin. Agreement between methods doesn't show that they're right.", "quantities": [{"quantity": "the top above the reactants, in eV", "methods_and_checks": ["Plane-wave PAW DFT. rev-vdW-DF2 made the structures and vibrations, from starts that learned potentials proposed, and r²SCAN+rVV10, optB88-vdW and RPBE are single points on those structures. optB88-vdW is close kin to rev-vdW-DF2, so their agreement shows little. RPBE has no dispersion, so it binds large fragments too weakly, to the slab and to each other. A star marks what is adsorbed. Energies are electronic, with no zero-point energy unless they say so. PET-MAD ran with D3 dispersion. A covered cell keeps its whole layer, and no barrier to getting through that is counted. Against 15 barriers of small molecules on Ru, Rh, Ir and NiAl, derived from measurements (three are those of functionals that match molecular beams, one of them RPBE), the mean absolute error was 0.41 eV (46% of the mean size) in rev-vdW-DF2, 0.50 (55%) in r²SCAN+rVV10, 0.35 (39%) in optB88-vdW and 0.16 (18%) in RPBE. On average rev-vdW-DF2 put the 7 from the gas 0.56 eV (77%) too low, the 5 splittings on the surface 0.29 eV (31%) too low and the 3 recombinations 0.28 eV (22%) too high. In rev-vdW-DF2, 29 differences between them of over 0.2 eV (0.87 on average) were 58% off, and 86% had the right sign. So rev-vdW-DF2 missed our pass mark (0.2 eV and 25%, with differences under 50% off and 85% right in sign). RPBE met it. Trends between faces are barely tested. No measured case had a halogen, a precursor or a large ligand, or was on Mo or a silicide. That check is of clean faces. Among spectators only two values were checked, water's binding among O on Ru and CO's barrier to burning among O on Rh (with 0.44 of a layer, against the measured 0.5), and the mean absolute error was 0.18 eV (20% of the mean size) in rev-vdW-DF2, 0.33 (37%) in r²SCAN+rVV10, 0.18 (21%) in optB88-vdW and 0.27 (30%) in RPBE. These are too few for a pass."], "members": [{"member": "none", "rev-vdW-DF2": 0.02, "r²SCAN+rVV10": 0.02, "optB88-vdW": 0.02, "RPBE": 0.07}, {"member": "O*, 12 in the cell, or 11.8 a nm²", "note": "Its own record lists doubts.", "rev-vdW-DF2": 0.34, "r²SCAN+rVV10": 0.38, "optB88-vdW": 0.33, "RPBE": 0.33}], "agreement": {"margin": 0.05, "all methods but RPBE": {"on_each_member's_sign": {"agree": 1, "disagree": 0, "too_close_to_tell": 1}, "on_each_pair's_order": {"agree": 1, "disagree": 0}}, "all methods": {"on_each_member's_sign": {"agree": 1, "disagree": 0, "too_close_to_tell": 1}, "on_each_pair's_order": {"agree": 1, "disagree": 0}}, "r²SCAN+rVV10 against rev-vdW-DF2": {"on_each_member's_sign": {"agree": 1, "disagree": 0, "too_close_to_tell": 1}, "on_each_pair's_order": {"agree": 1, "disagree": 0}, "mean_difference": 0.02, "mean_absolute_difference_as_percent_of_the_mean_size": 11.1, "mean_absolute_difference_in_changes_between_members_as_percent_of_their_mean_size": 12.5}, "optB88-vdW against rev-vdW-DF2": {"on_each_member's_sign": {"agree": 1, "disagree": 0, "too_close_to_tell": 1}, "on_each_pair's_order": {"agree": 1, "disagree": 0}, "mean_difference": -0.005, "mean_absolute_difference_as_percent_of_the_mean_size": 2.8, "mean_absolute_difference_in_changes_between_members_as_percent_of_their_mean_size": 3.1}, "RPBE against rev-vdW-DF2": {"on_each_member's_sign": {"agree": 1, "disagree": 0, "too_close_to_tell": 1}, "on_each_pair's_order": {"agree": 1, "disagree": 0}, "mean_difference": 0.02, "mean_absolute_difference_as_percent_of_the_mean_size": 16.7, "mean_absolute_difference_in_changes_between_members_as_percent_of_their_mean_size": 18.8}}}]}